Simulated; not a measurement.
{"formula": "Pb3O4", "space_group": "P4_2/mbc", "property": "core-level binding energy in X-ray photoemission", "of": {"line": "Pb 4f7/2"}, "method": {"name": "HSE06 without the valence electrons' spin–orbit coupling, with a core electron taken out of one atom in a supercell of 56 atoms, and the valence electrons relaxed (ΔSCF)", "program": "dft", "known_error": "In our tests without moments, this calculation in HSE06 put 15 measured lines of elements past Ti too low by 0.4 to 2.8 eV, so only differences between one element's crystals should be set against measurements."}, "notes": ["The hole leaves the supercell charged. The DFT code adds 0.39 eV for its periodic images, with the electrons' permittivity of 5.2 to 5.3 that it gives in r²SCAN.", "Counted from the valence band's top, an energy tells as much of that top as of the atom's charge, and a spectrum that is counted from the Fermi level would lie higher.", "The sites of Pb are numbered as the structure lists them, and a value without a site is the mean over its atoms.", "The energies are the calculation's own, with no measured line to set their scale. In the supercell, the DFT code's search for a lower state of the electrons was off. Satellites, vibrations and surfaces are left out.", "The remaining notes are on the crystal's structure and ground state.", "The gap in r²SCAN is typically 20 to 30% too narrow, by our tests."], "structure": {"cell": {"a": 8.903, "c": 6.629}, "sites": [["Pb", "4d", 0, 0.5, 0.25], ["Pb", "8h", 0.1453, 0.1641, 0], ["O", "8g", 0.329, 0.829, 0.25], ["O", "8h", 0.0946, 0.6341, 0]], "relaxed_in": "r²SCAN", "starting_structure": "a measured one from the Crystallography Open Database"}, "values": {"binding_energy_from_the_valence_band_top_eV": 134.79, "binding_energy_from_the_valence_band_top_by_site_eV": {"Pb1": 134.72, "Pb2": 134.82}, "counted_from": "the valence band's top"}, "ground_state": {"method": "r²SCAN", "program": "dft", "energy_above_hull_meV_per_atom": 0, "magnetic_order": "none"}, "notes_on_the_results": {"notes": ["The same calculation in plain r²SCAN gives a mean of 136.30 eV. Part of that difference is the core's own, and alike in all of the element's crystals.", "The remaining notes are on the crystal's structure and ground state.", "The crystal's relaxation began in space group Pbam with 28 atoms in the primitive cell, and ended within 0.03 Å of the higher symmetry of space group P4_2/mbc."]}, "run_times": {"this_property": ["HSE06 single point (28 atoms, 16 k-points): 24 s on 16 vCPUs (AMD EPYC).", "r²SCAN DFPT permittivity and Born charges with their ground state (28 atoms, 54 k-points, 54-point k-mesh for the density and further k-points of its own for the field's response): 56 s on 16 vCPUs (AMD EPYC).", "pydefect, image-charge correction: 1 s on 4 vCPUs (AMD EPYC).", "HSE06 ΔSCF core-level binding energy from a ground state and a spin-polarised core-hole run, 2 runs (56 atoms, 2×2×2 k-mesh): 19 to 23 min each on 32 vCPUs (Intel Xeon).", "r²SCAN single point (28 atoms, 16 k-points): 41 s on 4 vCPUs (Intel Xeon).", "r²SCAN ΔSCF core-level binding energy from a ground state and a spin-polarised core-hole run, 2 runs (56 atoms, 2×2×2 k-mesh): 42 s to 1.9 min each on 16 vCPUs.", "Together these used 24 vCPU-hours."]}}